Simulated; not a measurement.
{"material": "amorphous Al₂Ba₂O₅ on Ge", "family": "amorphous insulators on silicon, germanium and other cubic channels", "design": {"channel": "Ge", "host": "Ba", "guest": "Al", "share": 0.5, "nitrogen": 0}, "what": "one periodic stack of amorphous Al₂Ba₂O₅ and Ge(001), with two interfaces", "formula": "Al28Ba28Ge88O86", "method": "A stack is periodic, with two abrupt interfaces on Ge(001), and has no native oxide, interlayer, hydrogen or fixed charge. The insulator has just enough extra anions to take the electrons of the faces' cut bonds. The insulator was melted and quenched between the faces by the learned potential PET-MAD, with every mass set to 25 u, under restraints that keep the channel whole, its back bonds free of anions, the anions apart and the film unpolarised. Then r²SCAN relaxed it for up to about eight steps at one k-point, with the channel's inner planes held, and lined up the two sides by the potentials at their atoms. The insulator's edges are medians over 6 cells of the glass alone, which PET-MAD quenched and r²SCAN relaxed. They are from PBE0 with 1/ε∞ of exact exchange, in one snapshot of PET-MAD's zero-point and 300 K vibrations. The channel's edges are HSE06's at r²SCAN's lattice, with the valence edge raised as spin–orbit coupling raises r²SCAN's. The code is our DFT code, but for the channel's lattice and spin–orbit shift and the glass's ε∞, which are VASP's.", "check_against_measurements": {"summary": "This method failed its check, against internal photoemission from one group on 12 channels and photoemission from seven groups on silicon. Between channels, a change in the insulator's conduction edge over the channel's valence edge was 0.68 eV off (root mean square), where 0.5 was allowed and predicting no change gives 0.70. A change of insulator was 0.69 eV off for electrons, against 0.64, and 0.87 for holes, against 0.92. Without silica, both were about twice as far off as predicting no change. Against internal photoemission, the conduction edges of insulators other than silica lay 0.5 eV too low on silicon, on average, and 0.5 eV too high on germanium. Barriers for holes were 0.7 eV too high on average, and Al₂O₃'s and HfO₂'s on silicon 0.9 to 2.3 eV too high. Nine of the alloy channels weren't compared, SiGe among them. The channel's gap, which the barrier for electrons subtracts, is unchecked, as are the density, the permittivity and the bonds.", "properties": {}}, "caveats": ["The potential feels no long-range field, and it sets where the ions near the interface end up, and so the interface's dipole. Melting eight pairs again in r²SCAN moved their mean barriers by up to 0.7 eV, and the standard errors leave that out.", "A stack has a gap if r²SCAN gives it over 0.3 eV at its one k-point. The others are averaged in, and the mean is unsound if they are the majority.", "By our own rule, a cell is partly crystallised if its cations' strongest Bragg peak is over half a perfect crystal's. Glassy ones have 0.15 to 0.4 of it, and some lie between.", "The hybrid's gaps of these glasses can miss those of real films by about 2 eV either way. Silica's is 9.9 eV against a measured 8.9 (Afanas'ev and Stesmans, 2000)."], "against_photoemission": "This very pair wasn't compared. In the check's Al₂O₃ on Ge, the insulator's conduction edge over the channel's valence edge is 0.58 eV above one group's measured value, and the barrier for holes is 0.48 eV above what follows from that group's gap of the insulator. This design may miss by another amount.", "this_stack": {"electron_barrier_ev": 2.54, "hole_barrier_ev": 2.395, "r2scan_gap_at_one_k_point_ev": 0.748}, "mean_of_all_stacks": {"electron_barrier_ev": 2.662, "hole_barrier_ev": 2.274, "percent_with_a_gap": 70.0}, "partly_crystallised": false, "strongest_bragg_peak_of_the_cations": 0.206, "mean_atom_of_the_channel_faces": {"bonds_to_insulator_anions": 2.0, "bonds_to_insulator_cations": 0.0, "bonds_along_the_face": 0.0, "share_with_under_four_bonds": 0.0}, "largest_force_left_ev_angstrom": 0.04, "quench_ps": 13.8, "structure_from_learned_potential": {"lattice_angstrom": [[11.361, 0.0, 0.0], [0.0, 11.361, 0.0], [0.0, 0.0, 35.999]], "sites_fractional": [["Ge", 0.021, 0.0226, 0.3968], ["Ge", 0.2528, 0.2193, 0.395], ["Ge", 0.0025, 0.4999, 0.3862], ["Ge", 0.2057, 0.7057, 0.4019], ["Ge", 0.5101, 0.0286, 0.3985], ["Ge", 0.7782, 0.315, 0.4062], ["Ge", 0.5224, 0.5134, 0.3953], ["Ge", 0.7286, 0.722, 0.398], ["Ge", 0.1398, 0.3683, 0.3556], ["Ge", 0.3751, 0.1109, 0.3523], ["Ge", 0.1221, 0.8666, 0.3597], ["Ge", 0.3686, 0.6229, 0.3603], ["Ge", 0.6364, 0.3822, 0.3556], ["Ge", 0.8723, 0.1415, 0.3618], ["Ge", 0.6285, 0.8821, 0.3605], ["Ge", 0.866, 0.6261, 0.3532], ["Ge", 0.0008, 0.2507, 0.3176], ["Ge", 0.2434, 0.9891, 0.3161], ["Ge", 0.9972, 0.7525, 0.3168], ["Ge", 0.2551, 0.5008, 0.3165], ["Ge", 0.5024, 0.2501, 0.3174], ["Ge", 0.7537, 0.0052, 0.3193], ["Ge", 0.4983, 0.7546, 0.3199], ["Ge", 0.751, 0.5008, 0.3135], ["Ge", 0.125, 0.125, 0.2761], ["Ge", 0.375, 0.375, 0.2761], ["Ge", 0.125, 0.625, 0.2761], ["Ge", 0.375, 0.875, 0.2761], ["Ge", 0.625, 0.125, 0.2761], ["Ge", 0.875, 0.375, 0.2761], ["Ge", 0.625, 0.625, 0.2761], ["Ge", 0.875, 0.875, 0.2761], ["Ge", 0.0, 0.0, 0.2367], ["Ge", 0.25, 0.25, 0.2367], ["Ge", 0.0, 0.5, 0.2367], ["Ge", 0.25, 0.75, 0.2367], ["Ge", 0.5, 0.0, 0.2367], ["Ge", 0.75, 0.25, 0.2367], ["Ge", 0.5, 0.5, 0.2367], ["Ge", 0.75, 0.75, 0.2367], ["Ge", 0.125, 0.375, 0.1972], ["Ge", 0.375, 0.125, 0.1972], ["Ge", 0.125, 0.875, 0.1972], ["Ge", 0.375, 0.625, 0.1972], ["Ge", 0.625, 0.375, 0.1972], ["Ge", 0.875, 0.125, 0.1972], ["Ge", 0.625, 0.875, 0.1972], ["Ge", 0.875, 0.625, 0.1972], ["Ge", 0.0, 0.25, 0.1578], ["Ge", 0.25, 0.0, 0.1578], ["Ge", 0.0, 0.75, 0.1578], ["Ge", 0.25, 0.5, 0.1578], ["Ge", 0.5, 0.25, 0.1578], ["Ge", 0.75, 0.0, 0.1578], ["Ge", 0.5, 0.75, 0.1578], ["Ge", 0.75, 0.5, 0.1578], ["Ge", 0.125, 0.125, 0.1183], ["Ge", 0.375, 0.375, 0.1183], ["Ge", 0.125, 0.625, 0.1183], ["Ge", 0.375, 0.875, 0.1183], ["Ge", 0.625, 0.125, 0.1183], ["Ge", 0.875, 0.375, 0.1183], ["Ge", 0.625, 0.625, 0.1183], ["Ge", 0.875, 0.875, 0.1183], ["Ge", 0.9987, 0.0073, 0.0788], ["Ge", 0.2517, 0.2464, 0.0787], ["Ge", 0.0014, 0.5048, 0.0786], ["Ge", 0.2438, 0.7541, 0.0792], ["Ge", 0.501, 0.0016, 0.0778], ["Ge", 0.746, 0.2557, 0.0786], ["Ge", 0.5017, 0.5015, 0.0783], ["Ge", 0.7492, 0.7522, 0.0779], ["Ge", 0.1289, 0.3759, 0.0419], ["Ge", 0.3762, 0.1245, 0.0376], ["Ge", 0.131, 0.8917, 0.0401], ["Ge", 0.3696, 0.6271, 0.0421], ["Ge", 0.6333, 0.3859, 0.0372], ["Ge", 0.881, 0.143, 0.0404], ["Ge", 0.6277, 0.8809, 0.0377], ["Ge", 0.8865, 0.6405, 0.0389], ["Ge", 0.9903, 0.2825, 0.9999], ["Ge", 0.2672, 0.9893, 0.996], ["Ge", 0.9947, 0.7909, 0.9997], ["Ge", 0.2645, 0.4843, 0.0028], ["Ge", 0.4894, 0.268, 0.0013], ["Ge", 0.7715, 0.0068, 0.0024], ["Ge", 0.4758, 0.7648, 0.0036], ["Ge", 0.7839, 0.5008, 0.9996], ["O", 0.0573, 0.7627, 0.9569], ["Ba", 0.9075, 0.1533, 0.6221], ["O", 0.5299, 0.718, 0.7025], ["Ba", 0.7089, 0.7924, 0.9389], ["Al", 0.0279, 0.3655, 0.8497], ["O", 0.6662, 0.2519, 0.6279], ["O", 0.8317, 0.6679, 0.6048], ["Al", 0.369, 0.107, 0.5959], ["O", 0.8501, 0.717, 0.8905], ["O", 0.83, 0.7648, 0.8158], ["O", 0.507, 0.7098, 0.811], ["O", 0.8006, 0.9526, 0.8676], ["Al", 0.4953, 0.2685, 0.4396], ["O", 0.3751, 0.5235, 0.8952], ["O", 0.0859, 0.4549, 0.7087], ["Al", 0.2439, 0.6485, 0.6219], ["Al", 0.3932, 0.838, 0.5632], ["Ba", 0.433, 0.3722, 0.6349], ["Ba", 0.8095, 0.3748, 0.7652], ["O", 0.3347, 0.1678, 0.6406], ["O", 0.7421, 0.3242, 0.454], ["Al", 0.6525, 0.1889, 0.6736], ["Al", 0.0647, 0.3101, 0.6969], ["O", 0.2339, 0.4919, 0.6122], ["O", 0.7977, 0.7645, 0.4387], ["O", 0.3892, 0.9538, 0.5976], ["Ba", 0.2972, 0.7332, 0.9261], ["O", 0.7995, 0.1515, 0.498], ["Ba", 0.9114, 0.0881, 0.8156], ["Al", 0.1919, 0.1603, 0.6585], ["Ba", 0.0151, 0.8739, 0.6864], ["Al", 0.0029, 0.5837, 0.7134], ["O", 0.3288, 0.5256, 0.8152], ["Ba", 0.0095, 0.6293, 0.7999], ["O", 0.5807, 0.8155, 0.8792], ["O", 0.0811, 0.3376, 0.5723], ["O", 0.6865, 0.315, 0.5437], ["Ba", 0.5455, 0.4715, 0.9342], ["O", 0.0423, 0.8679, 0.8563], ["O", 0.5416, 0.2248, 0.484], ["O", 0.3814, 0.3791, 0.9858], ["Al", 0.6425, 0.2097, 0.5793], ["Ba", 0.9943, 0.2277, 0.4648], ["Ba", 0.9881, 0.5647, 0.9226], ["Al", 0.2266, 0.7547, 0.7495], ["Ba", 0.7364, 0.9731, 0.4586], ["Al", 0.8244, 0.305, 0.8736], ["O", 0.4282, 0.4682, 0.701], ["O", 0.7366, 0.283, 0.913], ["O", 0.5464, 0.4929, 0.7684], ["O", 0.509, 0.6893, 0.9626], ["Al", 0.6529, 0.1631, 0.9285], ["O", 0.1598, 0.4148, 0.871], ["Al", 0.4736, 0.8284, 0.8415], ["Al", 0.4372, 0.5924, 0.7869], ["O", 0.0353, 0.3745, 0.802], ["Al", 0.1045, 0.4067, 0.6148], ["O", 0.099, 0.2898, 0.648], ["O", 0.3285, 0.847, 0.8578], ["O", 0.3446, 0.6462, 0.7488], ["O", 0.4253, 0.2783, 0.7605], ["O", 0.1355, 0.1278, 0.4129], ["O", 0.5764, 0.1697, 0.4095], ["O", 0.0119, 0.5788, 0.5179], ["Ba", 0.2346, 0.3992, 0.762], ["Al", 0.6429, 0.9587, 0.8666], ["Ba", 0.2012, 0.0513, 0.7571], ["O", 0.7927, 0.1162, 0.6866], ["O", 0.9851, 0.0307, 0.7445], ["O", 0.8806, 0.9005, 0.985], ["O", 0.559, 0.9534, 0.8239], ["O", 0.7679, 0.1303, 0.7649], ["Ba", 0.5754, 0.1799, 0.8033], ["O", 0.3183, 0.6661, 0.6647], ["Al", 0.873, 0.1247, 0.7287], ["O", 0.7463, 0.0947, 0.5711], ["O", 0.1135, 0.0372, 0.6451], ["Ba", 0.7257, 0.6409, 0.6792], ["Ba", 0.1315, 0.9119, 0.5785], ["O", 0.2536, 0.8798, 0.7226], ["Al", 0.8522, 0.0676, 0.5357], ["O", 0.1003, 0.7144, 0.6197], ["O", 0.9613, 0.9943, 0.4405], ["O", 0.7477, 0.5685, 0.9577], ["Ba", 0.3497, 0.1048, 0.5011], ["Ba", 0.1938, 0.4889, 0.5269], ["Al", 0.2673, 0.5292, 0.86], ["O", 0.8528, 0.9199, 0.522], ["O", 0.3412, 0.2335, 0.4353], ["O", 0.8974, 0.4464, 0.8666], ["O", 0.4901, 0.4225, 0.4331], ["O", 0.2401, 0.1298, 0.569], ["O", 0.9478, 0.6567, 0.6749], ["Al", 0.408, 0.6235, 0.7021], ["Ba", 0.7006, 0.6131, 0.8457], ["O", 0.8778, 0.5702, 0.7425], ["Ba", 0.4381, 0.7755, 0.4775], ["O", 0.0852, 0.6021, 0.4147], ["O", 0.2331, 0.7496, 0.447], ["O", 0.8293, 0.9447, 0.6346], ["O", 0.595, 0.0403, 0.6705], ["Al", 0.1207, 0.2071, 0.55], ["O", 0.8983, 0.402, 0.9845], ["O", 0.2152, 0.032, 0.9532], ["O", 0.5271, 0.8049, 0.5425], ["O", 0.9375, 0.2627, 0.7184], ["O", 0.1994, 0.5157, 0.9605], ["O", 0.5973, 0.0786, 0.8925], ["O", 0.1879, 0.8011, 0.7948], ["O", 0.5359, 0.2322, 0.9556], ["O", 0.1749, 0.6585, 0.8642], ["O", 0.9705, 0.2314, 0.8709], ["O", 0.4886, 0.1866, 0.5782], ["Al", 0.966, 0.6387, 0.6269], ["O", 0.9168, 0.401, 0.4147], ["O", 0.9951, 0.1132, 0.5501], ["O", 0.1822, 0.2083, 0.7065], ["Ba", 0.6697, 0.8374, 0.7632], ["O", 0.7627, 0.8597, 0.7035], ["O", 0.1643, 0.2562, 0.5062], ["O", 0.3708, 0.8712, 0.9858], ["O", 0.9777, 0.4867, 0.6199], ["Al", 0.5057, 0.3792, 0.7336], ["Ba", 0.4092, 0.8945, 0.6681], ["Ba", 0.8582, 0.4884, 0.5581], ["O", 0.0511, 0.2277, 0.9596], ["O", 0.7528, 0.2746, 0.8321], ["Al", 0.8882, 0.8244, 0.8576], ["Al", 0.7378, 0.9717, 0.672], ["Ba", 0.7209, 0.8492, 0.5771], ["Ba", 0.9971, 0.7567, 0.4757], ["Ba", 0.244, 0.2968, 0.9266], ["O", 0.6076, 0.6317, 0.4156], ["O", 0.0975, 0.6825, 0.7363], ["O", 0.3197, 0.7216, 0.5864], ["O", 0.4845, 0.9649, 0.4422], ["Al", 0.686, 0.2602, 0.4971], ["O", 0.3001, 0.8884, 0.5267], ["Al", 0.1857, 0.8013, 0.843], ["O", 0.6104, 0.3017, 0.7052], ["O", 0.7312, 0.0605, 0.9582], ["Ba", 0.0003, 0.0303, 0.9251]]}, "structure_after_r2scan": {"lattice_angstrom": [[11.361, 0.0, 0.0], [0.0, 11.361, 0.0], [0.0, 0.0, 35.999]], "sites_fractional": [["Ge", 0.0159, 0.0184, 0.3944], ["Ge", 0.2468, 0.2147, 0.3926], ["Ge", 0.998, 0.4951, 0.384], ["Ge", 0.2002, 0.705, 0.3987], ["Ge", 0.508, 0.0238, 0.3964], ["Ge", 0.7752, 0.3069, 0.4034], ["Ge", 0.5181, 0.5099, 0.3925], ["Ge", 0.7284, 0.716, 0.3954], ["Ge", 0.1381, 0.3672, 0.3545], ["Ge", 0.3717, 0.1072, 0.3511], ["Ge", 0.1179, 0.8645, 0.3579], ["Ge", 0.3646, 0.6208, 0.3591], ["Ge", 0.6329, 0.3783, 0.3546], ["Ge", 0.8716, 0.1387, 0.3603], ["Ge", 0.6296, 0.8802, 0.3593], ["Ge", 0.8634, 0.6207, 0.3511], ["Ge", 0.9997, 0.2496, 0.3166], ["Ge", 0.2407, 0.9869, 0.3146], ["Ge", 0.9948, 0.7497, 0.3153], ["Ge", 0.2531, 0.4993, 0.3153], ["Ge", 0.5002, 0.247, 0.3166], ["Ge", 0.7529, 0.0041, 0.3179], ["Ge", 0.4972, 0.7531, 0.3192], ["Ge", 0.7472, 0.4963, 0.3122], ["Ge", 0.125, 0.125, 0.2761], ["Ge", 0.375, 0.375, 0.2761], ["Ge", 0.125, 0.625, 0.2761], ["Ge", 0.375, 0.875, 0.2761], ["Ge", 0.625, 0.125, 0.2761], ["Ge", 0.875, 0.375, 0.2761], ["Ge", 0.625, 0.625, 0.2761], ["Ge", 0.875, 0.875, 0.2761], ["Ge", 0.0, 0.0, 0.2367], ["Ge", 0.25, 0.25, 0.2367], ["Ge", 0.0, 0.5, 0.2367], ["Ge", 0.25, 0.75, 0.2367], ["Ge", 0.5, 0.0, 0.2367], ["Ge", 0.75, 0.25, 0.2367], ["Ge", 0.5, 0.5, 0.2367], ["Ge", 0.75, 0.75, 0.2367], ["Ge", 0.125, 0.375, 0.1972], ["Ge", 0.375, 0.125, 0.1972], ["Ge", 0.125, 0.875, 0.1972], ["Ge", 0.375, 0.625, 0.1972], ["Ge", 0.625, 0.375, 0.1972], ["Ge", 0.875, 0.125, 0.1972], ["Ge", 0.625, 0.875, 0.1972], ["Ge", 0.875, 0.625, 0.1972], ["Ge", 0.0, 0.25, 0.1578], ["Ge", 0.25, 0.0, 0.1578], ["Ge", 0.0, 0.75, 0.1578], ["Ge", 0.25, 0.5, 0.1578], ["Ge", 0.5, 0.25, 0.1578], ["Ge", 0.75, 0.0, 0.1578], ["Ge", 0.5, 0.75, 0.1578], ["Ge", 0.75, 0.5, 0.1578], ["Ge", 0.125, 0.125, 0.1183], ["Ge", 0.375, 0.375, 0.1183], ["Ge", 0.125, 0.625, 0.1183], ["Ge", 0.375, 0.875, 0.1183], ["Ge", 0.625, 0.125, 0.1183], ["Ge", 0.875, 0.375, 0.1183], ["Ge", 0.625, 0.625, 0.1183], ["Ge", 0.875, 0.875, 0.1183], ["Ge", 0.0005, 0.0046, 0.0788], ["Ge", 0.2515, 0.2452, 0.079], ["Ge", 0.0011, 0.5038, 0.0788], ["Ge", 0.2451, 0.7519, 0.0792], ["Ge", 0.5009, 0.9999, 0.0776], ["Ge", 0.7478, 0.253, 0.0784], ["Ge", 0.5021, 0.5, 0.0782], ["Ge", 0.7487, 0.7518, 0.0777], ["Ge", 0.1271, 0.3732, 0.0417], ["Ge", 0.3715, 0.1187, 0.0373], ["Ge", 0.1285, 0.8847, 0.0393], ["Ge", 0.3693, 0.6242, 0.0411], ["Ge", 0.6305, 0.3803, 0.0366], ["Ge", 0.8818, 0.1377, 0.0395], ["Ge", 0.6247, 0.8771, 0.0363], ["Ge", 0.8831, 0.636, 0.0385], ["Ge", 0.9887, 0.2799, 0.999], ["Ge", 0.2635, 0.983, 0.9949], ["Ge", 0.9923, 0.7823, 0.9985], ["Ge", 0.2644, 0.4788, 0.0022], ["Ge", 0.4858, 0.2607, 0.0013], ["Ge", 0.7728, 0.9998, 0.0015], ["Ge", 0.4718, 0.7616, 0.0013], ["Ge", 0.7799, 0.4954, 0.9993], ["O", 0.0511, 0.7449, 0.956], ["Ba", 0.895, 0.128, 0.6203], ["O", 0.5181, 0.689, 0.6972], ["Ba", 0.7085, 0.7804, 0.9381], ["Al", 0.0174, 0.339, 0.8484], ["O", 0.6506, 0.223, 0.6254], ["O", 0.8215, 0.6438, 0.6029], ["Al", 0.3584, 0.0806, 0.5932], ["O", 0.8476, 0.6983, 0.8889], ["O", 0.8255, 0.7469, 0.8145], ["O", 0.5019, 0.6857, 0.8089], ["O", 0.7955, 0.9336, 0.8658], ["Al", 0.4884, 0.264, 0.4371], ["O", 0.3653, 0.4938, 0.894], ["O", 0.0762, 0.4291, 0.707], ["Al", 0.2328, 0.6227, 0.6188], ["Al", 0.3809, 0.8116, 0.5601], ["Ba", 0.4231, 0.3449, 0.6345], ["Ba", 0.8036, 0.352, 0.7645], ["O", 0.324, 0.1416, 0.6378], ["O", 0.7396, 0.3078, 0.4512], ["Al", 0.6378, 0.1595, 0.6711], ["Al", 0.0532, 0.2851, 0.6944], ["O", 0.2228, 0.4663, 0.6087], ["O", 0.8011, 0.7502, 0.436], ["O", 0.3739, 0.9265, 0.5948], ["Ba", 0.2886, 0.7118, 0.926], ["O", 0.7915, 0.1339, 0.4954], ["Ba", 0.9036, 0.0724, 0.8136], ["Al", 0.181, 0.1348, 0.656], ["Ba", 0.006, 0.8498, 0.685], ["Al", 0.996, 0.5594, 0.7123], ["O", 0.3212, 0.5015, 0.8136], ["Ba", 0.0008, 0.6129, 0.7992], ["O", 0.5798, 0.792, 0.8769], ["O", 0.069, 0.316, 0.5693], ["O", 0.6773, 0.2934, 0.5417], ["Ba", 0.5444, 0.4568, 0.9335], ["O", 0.0389, 0.8467, 0.8535], ["O", 0.5335, 0.2177, 0.481], ["O", 0.3804, 0.3738, 0.9852], ["Al", 0.631, 0.1853, 0.5765], ["Ba", 0.9861, 0.2192, 0.4636], ["Ba", 0.9819, 0.5456, 0.9217], ["Al", 0.2201, 0.7308, 0.7482], ["Ba", 0.7327, 0.9544, 0.4564], ["Al", 0.81, 0.2882, 0.8712], ["O", 0.4116, 0.4408, 0.699], ["O", 0.7179, 0.2746, 0.91], ["O", 0.5329, 0.4634, 0.7656], ["O", 0.5059, 0.6845, 0.9605], ["Al", 0.6453, 0.1495, 0.928], ["O", 0.1498, 0.3925, 0.868], ["Al", 0.4697, 0.8043, 0.8402], ["Al", 0.4298, 0.5678, 0.7849], ["O", 0.0248, 0.3241, 0.8006], ["Al", 0.093, 0.3816, 0.6124], ["O", 0.0881, 0.2645, 0.6453], ["O", 0.3249, 0.823, 0.8566], ["O", 0.3379, 0.6229, 0.7466], ["O", 0.4083, 0.2495, 0.7576], ["O", 0.1276, 0.126, 0.4099], ["O", 0.5686, 0.1681, 0.4059], ["O", 0.0097, 0.5621, 0.5159], ["Ba", 0.2216, 0.3748, 0.7611], ["Al", 0.6375, 0.9383, 0.8657], ["Ba", 0.1911, 0.0304, 0.7553], ["O", 0.779, 0.0891, 0.6842], ["O", 0.9735, 0.0076, 0.7413], ["O", 0.8798, 0.8924, 0.9831], ["O", 0.5518, 0.9331, 0.8231], ["O", 0.7571, 0.1066, 0.7626], ["Ba", 0.5632, 0.1579, 0.8004], ["O", 0.3056, 0.6391, 0.6617], ["Al", 0.8608, 0.1015, 0.7261], ["O", 0.7367, 0.072, 0.568], ["O", 0.1024, 0.0119, 0.6425], ["Ba", 0.7174, 0.6168, 0.6788], ["Ba", 0.1222, 0.8895, 0.5766], ["O", 0.2449, 0.8563, 0.7212], ["Al", 0.8436, 0.0479, 0.5329], ["O", 0.0895, 0.6892, 0.6166], ["O", 0.9558, 0.9867, 0.4375], ["O", 0.7431, 0.5576, 0.9564], ["Ba", 0.3438, 0.0892, 0.4989], ["Ba", 0.1919, 0.4732, 0.5292], ["Al", 0.2596, 0.5061, 0.8584], ["O", 0.8439, 0.9005, 0.5186], ["O", 0.3345, 0.2298, 0.4327], ["O", 0.8879, 0.4273, 0.8622], ["O", 0.4875, 0.4182, 0.4302], ["O", 0.2299, 0.1065, 0.5664], ["O", 0.9406, 0.6312, 0.6734], ["Al", 0.3954, 0.5965, 0.6992], ["Ba", 0.6978, 0.595, 0.8459], ["O", 0.8726, 0.5475, 0.7421], ["Ba", 0.4307, 0.762, 0.4744], ["O", 0.0805, 0.6011, 0.411], ["O", 0.2278, 0.7499, 0.4434], ["O", 0.8175, 0.9188, 0.6322], ["O", 0.583, 0.0101, 0.6676], ["Al", 0.1118, 0.1856, 0.5475], ["O", 0.8939, 0.3971, 0.9839], ["O", 0.206, 0.0312, 0.9534], ["O", 0.5165, 0.7801, 0.5398], ["O", 0.9227, 0.2396, 0.7143], ["O", 0.1993, 0.5088, 0.9597], ["O", 0.5958, 0.0543, 0.8938], ["O", 0.1838, 0.7747, 0.7936], ["O", 0.5298, 0.2188, 0.9556], ["O", 0.1693, 0.636, 0.8631], ["O", 0.9537, 0.2114, 0.8716], ["O", 0.4778, 0.157, 0.5737], ["Al", 0.9557, 0.6143, 0.6253], ["O", 0.9115, 0.3945, 0.4117], ["O", 0.986, 0.0919, 0.5475], ["O", 0.1698, 0.1828, 0.7039], ["Ba", 0.6686, 0.8199, 0.7632], ["O", 0.7537, 0.833, 0.7019], ["O", 0.1586, 0.2349, 0.504], ["O", 0.3648, 0.865, 0.9826], ["O", 0.9672, 0.4627, 0.6176], ["Al", 0.4902, 0.3511, 0.7311], ["Ba", 0.3978, 0.8673, 0.6659], ["Ba", 0.8509, 0.4698, 0.5552], ["O", 0.0444, 0.2323, 0.957], ["O", 0.7406, 0.2529, 0.8299], ["Al", 0.8852, 0.8069, 0.8564], ["Al", 0.7266, 0.9438, 0.67], ["Ba", 0.7122, 0.826, 0.5747], ["Ba", 0.9974, 0.7441, 0.4754], ["Ba", 0.2429, 0.2899, 0.9269], ["O", 0.6033, 0.63, 0.4113], ["O", 0.0914, 0.6572, 0.7351], ["O", 0.3065, 0.6925, 0.582], ["O", 0.483, 0.9572, 0.4396], ["Al", 0.6791, 0.2435, 0.4947], ["O", 0.2905, 0.8644, 0.5231], ["Al", 0.1817, 0.7789, 0.8419], ["O", 0.5906, 0.2717, 0.7019], ["O", 0.7372, 0.0576, 0.9572], ["Ba", 0.9884, 0.0346, 0.9247]]}, "definitions": "The barrier for holes is the channel's valence edge less the insulator's, and that for electrons is the insulator's conduction edge less the channel's. By our own rule, the glass's valence edge passes over one filled level for every 20 anions, which in oxides usually puts it 0.2 to 0.7 eV under the highest, and with nitrogen can put it further. Its conduction edge passes over up to as many empty levels that are spread over fewer than ten atoms.", "run_times": ["r²SCAN and HSE06 on the channel's crystal in our DFT code (8 atoms): 44 s on 16 vCPUs (Intel Xeon).", "melt, quench and vibrations of the glass with PET-MAD, 6 runs (108 atoms): 2,791 to 3,076 s each on 4 vCPUs (AMD EPYC).", "r²SCAN relaxation of the glass in our DFT code, 6 runs (108 atoms): 156 to 1,293 s each on 16 vCPUs (AMD EPYC, Intel Xeon).", "levels of the glass in our DFT code, once with HSE06 and twice with dielectric-dependent PBE0, 6 runs (108 atoms): 213 to 535 s each on 16 vCPUs (AMD EPYC, Intel Xeon).", "melt and quench of the insulator on the channel with PET-MAD, 10 runs (230 atoms): 974 to 2,464 s each on 16 vCPUs (AMD EPYC).", "r²SCAN relaxation of the stack in our DFT code, 10 runs (230 atoms): 240 to 545 s each on 16 vCPUs (AMD EPYC, Intel Xeon)."]}